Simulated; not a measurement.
{"title": "Ligand's removal by a hydrogen atom, on α-cristobalite SiO₂(101) with 4.9 single silanols per nm²: first InMe₃ binds at O–H and loses Me as CH₄; and in this step an H atom takes the grafted group's Me, as CH₄", "sort": "ligand's removal by a hydrogen atom", "process": "Steps of this sort occur in a plasma's half-cycle of atomic layer deposition. These molecules and this surface are one of many combinations that were calculated for comparison, and need not be a working process.", "equation": "O–InMe₂* + H → O–InMe* + CH₄", "notation": "A star marks what is bound to the surface. The atoms before a grafted atom count the surface's hydrogens that its ligands have taken, and it may be bonded to more. Me is methyl.", "surface": "α-cristobalite SiO₂(101) with 4.9 single silanols per nm², carrying the product of O–H* + InMe₃ → O–InMe₂* + CH₄. Its In atom is bonded to one O and one OH of the face's own", "molecules": ["InMe₃, trimethylindium (TMIn)", "H, hydrogen atom", "CH₄, methane"], "series": [{"series": "on α-cristobalite SiO₂(101) with 4.9 single silanols per nm²: first MMe₃ binds at O–H and loses Me as CH₄; and in this step an H atom takes the grafted group's Me, as CH₄", "what_changes": "the central atom M", "here": "In"}, {"series": "on α-cristobalite SiO₂(101) with 4.9 single silanols per nm²: first InL₃ binds at O–H and loses L as HL; and in this step an H atom takes the grafted group's L, as HL", "what_changes": "the ligand L", "here": "Me"}, {"series": "on α-cristobalite SiO₂(101) with 4.9 single silanols per nm²: first a precursor of In binds at O–H and loses Me as CH₄; and in this step an H atom takes the grafted group's Me, as CH₄", "what_changes": "the rest of the precursor", "here": "InMe₃"}], "method": {"slab": "The slab was cut from the bulk crystal, with two sheets of tetrahedra. Its lowest layers are held at the bulk's places, and their cut bonds are capped with H. Its top was annealed with the learned potential PET-MAD-S 1.6, and r²SCAN+rVV10 then chose among several forms. The cell has r²SCAN+rVV10's own lattice constants. For this record DFT relaxed all but the 40 held atoms of the slab's 120 (InSi₃₂C₂H₂₁O₆₄), in a periodic cell of 12.86 by 12.86 Å at 99° (1.63 nm²) that is 25 Å high. Any DFT that went into making the slab beforehand, as for its lattice constants, was done in our DFT code, another plane-wave PAW code.", "dft": "Plane-wave PAW DFT in VASP 6.6.1, with a cutoff of 500 eV, the Γ point alone, Gaussian smearing of 0.01 eV and a dipole correction. Each gas is one molecule in a box, at the same cutoff. The PAW datasets are VASP's C_GW_new, H_GW, In_d, O_GW_new and Si, whose projectors are applied in real space on slabs. Structures were converged on r²SCAN+rVV10's own forces, to 0.03 eV/Å unless a doubt says otherwise, by our optimiser, in which a learned potential only chooses the next point. Each energy is then a single point from a fresh start, with its total moment held at a whole number. Where a closed shell on a slab had orbitals that polarise easily, or a narrow gap, a start with opposed moments was tried too, and a triplet if that won, if the gap was narrow or, in r²SCAN+rVV10, if one atom had filled and empty levels close together. A molecule with a small gap was tried at other total moments. Other methods began from r²SCAN+rVV10's moments, and on a slab kept an open shell's total. The lowest state is given, and that search can miss a lower one. The values in HSE06-D3(BJ), rev-vdW-DF2 and RPBE are such single points on r²SCAN+rVV10's structures, and not those methods' own minima or saddles. RPBE has no dispersion term, so can put a state that dispersion binds, as it does a large adsorbed molecule, far too high. Short launches in RPBE start each run, seed its spins, and print the charges of r²SCAN+rVV10's orbitals, which they then hold still. Their energies and forces, of which VASP can warn, aren't used.", "search": "Paths were searched with the potential PET-MAD (PET-MAD-S 1.6, learned from r²SCAN without spin), with D3(BJ) added. From 2 choices of reacting atoms it relaxed 211 poses with the bonds half made, tried to climb from 31 of them to saddles, and drove the bonds from 20 other starts, and found 16 paths, repeats included. One of the lowest paths was then tried in DFT. Each saddle has a negative curvature in DFT, and was followed down on both sides. A lower path, or another reaction altogether, may exist. Any barrier between the gas and the path's start wasn't searched for in DFT.", "clusters": "A value “on a cluster” is the slab's in HSE06-D3(BJ), plus the named method's less HSE06-D3(BJ)'s on C2H12InO2Si, which is cut from each structure around the reacting atoms, with H on its 4 cut bonds. A gas is its own cluster. Those runs are PySCF's, all-electron and scalar-relativistic (X2C), with density fitting and no counterpoise correction. The functionals are in x2c-TZVPPall with added diffuse functions, and the VV10 and rVV10 terms are evaluated on densities that were converged without them. CCSD(T) is on restricted Hartree–Fock orbitals in x2c-TZVPPall, with a frozen core, and without the empty natural orbitals that MP2 and HSE06 hardly fill. MP2 adds those orbitals and the step to x2c-QZVPPall with diffuse functions, without extrapolating. Whatever the cluster leaves out, such as most of a molecule's binding by dispersion, stays the hybrid's. As a test of the cut, the change from r²SCAN+rVV10 to HSE06-D3(BJ) in the barrier differs by 0.03 eV between cluster and slab, or 26% of that value. In six other cases, ωB97M-V's values on a cluster lay a mean 0.07 eV (6%) from its values on the whole slab in our DFT code, mostly binding more, and 0.19 eV (25%) for one adsorption.", "zero_point_terms": "They are harmonic, from the vibrations of 13 atoms at and around the reacting bonds, with all the others held. Each is for r²SCAN+rVV10's own states, and needn't suit a method whose value is between others. DFT's are from central differences of 0.03 Å, which soften the turning of an X–H, so that a free H₂'s or HF's reads up to about 200i cm⁻¹. "}, "known_errors": ["This sort of step hasn't been checked against measurements. Where 17 of our saddles' energies from the gas were set against experiments, mostly for small molecules on silicon and metals, r²SCAN+rVV10 was off by 0.38 eV on average (70% of their mean size), and too low in 16. On the same structures the error was 0.30 eV (55%) in rev-vdW-DF2, 0.28 eV (51%) in RPBE. These checks, and any counts of repeated searches, are from calculations in our DFT code, another code. On our DFT code's structures for 81 cases, VASP's barriers and energies differed from that code's by a mean 0.016 eV in r²SCAN+rVV10 (1.4% of their mean size), by 0.009 eV or less in HSE06-D3(BJ) and RPBE (under 1%), and by 0.031 eV in rev-vdW-DF2 (3%). In the 38 quickest of 64 cases that were repeated whole, r²SCAN+rVV10's values differed by a median 0.013 eV (1%). But three of those searches ended with another path or site, and had values up to fourfold, or 1.5 eV, apart.", "In 97 random steps of this kind, searched with one potential, a second search with twice the tries found a path more than 0.1 eV lower, or one with no barrier, in 16, where barriers averaged 0.9 eV. Three slower ones hadn't ended, and neither search can find a mechanism that wasn't among its routes.", "In our DFT code, a finer k-mesh moved barriers and reaction energies by under 0.01 eV on average (under 1%), and by 0.17 eV at most.", "Energies are electronic ones, extrapolated to no smearing, with no zero-point, thermal or entropy terms and no spin–orbit coupling. They hold for this slab and coverage, and the slab's size wasn't varied for this case."], "doubts": ["Some of these results are doubtful; see the notes after them."], "reacting_bonds": {"site_and_mechanism": "at the ligand's C", "bonds_to_form": ["H121–C113"], "bonds_to_break": ["In112–C113"]}, "outcome": "Two saddles were found on the path. The path's largest rise is from the path's end to the products apart.", "values": [{"quantity": "barrier", "definition": "The energy of saddle 1 less that of the adsorbed complex. It's the path's largest rise from a minimum to a later saddle. The path itself starts 0.07 eV above the latter, and no barrier between those two was calculated. In CCSD(T) on a cluster and ωB97M-V on a cluster, another of the path's saddles or minima gives a larger value, which is the one given.", "eV": {"r²SCAN+rVV10": 0.12, "CCSD(T) on a cluster": 0.22, "HSE06-D3(BJ)": 0.15, "rev-vdW-DF2": 0.16, "RPBE": 0.21, "ωB97M-V on a cluster": 0.2}, "agreement": "The slab's 3 methods with dispersion span 0.04 eV, or 33% of r²SCAN+rVV10's value.", "zero_point_term_to_add_eV": {"r²SCAN+rVV10": -0.01}}, {"quantity": "saddle's energy from the gas", "definition": "The energy of saddle 1 less that of the reactants apart. It's negative where the saddle lies below the gas's level.", "eV": {"r²SCAN+rVV10": -0.32, "CCSD(T) on a cluster": -0.13, "HSE06-D3(BJ)": -0.15, "rev-vdW-DF2": -0.28, "RPBE": -0.18, "ωB97M-V on a cluster": -0.16}, "agreement": "The slab's 3 methods with dispersion agree on the sign, and span 0.17 eV, or 53% of r²SCAN+rVV10's value. RPBE, without dispersion, has the same sign as r²SCAN+rVV10.", "zero_point_term_to_add_eV": {"r²SCAN+rVV10": 0.07}}, {"quantity": "reverse barrier", "definition": "The energy of saddle 1 less that of the path's end. It's the largest such rise on the way back from the path's end.", "eV": {"r²SCAN+rVV10": 1.73, "CCSD(T) on a cluster": 1.81, "HSE06-D3(BJ)": 1.81, "rev-vdW-DF2": 1.87, "RPBE": 1.87, "ωB97M-V on a cluster": 1.76}, "agreement": "The slab's 3 methods with dispersion span 0.14 eV, or 8% of r²SCAN+rVV10's value.", "zero_point_term_to_add_eV": {"r²SCAN+rVV10": -0.16}}, {"quantity": "largest rise", "definition": "Each method's own largest rise from one state to a later one, between the reactants and the products, among the states that it calculated. In r²SCAN+rVV10 it's from the path's end to the products apart.", "eV": {"r²SCAN+rVV10": 0.17, "CCSD(T) on a cluster": 0.22, "HSE06-D3(BJ)": 0.18, "rev-vdW-DF2": 0.16, "RPBE": 0.21, "ωB97M-V on a cluster": 0.2}, "agreement": "The slab's 3 methods with dispersion span 0.02 eV, or 12% of r²SCAN+rVV10's value.", "zero_point_term_to_add_eV": {"r²SCAN+rVV10": -0.02}}, {"quantity": "adsorption energy, with the surface already a radical", "definition": "The energy of the adsorbed complex less that of the reactants apart. In that state the surface already has unpaired spins, so the gas isn't merely adsorbed. Only places near the reacting sites were searched.", "eV": {"r²SCAN+rVV10": -0.44, "CCSD(T) on a cluster": -0.27, "HSE06-D3(BJ)": -0.3, "rev-vdW-DF2": -0.44, "RPBE": -0.39, "ωB97M-V on a cluster": -0.25}, "agreement": "The slab's 3 methods with dispersion agree on the sign, and span 0.14 eV, or 32% of r²SCAN+rVV10's value. RPBE, without dispersion, has the same sign as r²SCAN+rVV10.", "zero_point_term_to_add_eV": {"r²SCAN+rVV10": 0.08}}, {"quantity": "reaction energy", "definition": "The energy of the products apart less that of the reactants apart. It's negative where the step releases energy. The surface after was relaxed from this path's end, and may not be in its lowest form.", "eV": {"r²SCAN+rVV10": -1.88, "CCSD(T) on a cluster": -1.77, "HSE06-D3(BJ)": -1.78, "rev-vdW-DF2": -2.0, "RPBE": -2.18, "ωB97M-V on a cluster": -1.76}, "agreement": "The slab's 3 methods with dispersion agree on the sign, and span 0.22 eV, or 12% of r²SCAN+rVV10's value. RPBE, without dispersion, has the same sign as r²SCAN+rVV10.", "zero_point_term_to_add_eV": {"r²SCAN+rVV10": 0.21}}, {"quantity": "reaction energy before anything leaves", "definition": "The energy of the path's end less that of the reactants apart.", "eV": {"r²SCAN+rVV10": -2.05, "CCSD(T) on a cluster": -1.94, "HSE06-D3(BJ)": -1.96, "rev-vdW-DF2": -2.15, "RPBE": -2.04, "ωB97M-V on a cluster": -1.93}, "agreement": "The slab's 3 methods with dispersion agree on the sign, and span 0.19 eV, or 9% of r²SCAN+rVV10's value. RPBE, without dispersion, has the same sign as r²SCAN+rVV10.", "zero_point_term_to_add_eV": {"r²SCAN+rVV10": 0.23}}, {"quantity": "desorption energy of what leaves", "definition": "The energy of the products apart less that of the path's end. It includes the surface's relaxation afterwards, and no barrier to it was searched for.", "eV": {"r²SCAN+rVV10": 0.17, "CCSD(T) on a cluster": 0.17, "HSE06-D3(BJ)": 0.18, "rev-vdW-DF2": 0.16, "RPBE": -0.14, "ωB97M-V on a cluster": 0.16}, "agreement": "The slab's 3 methods with dispersion agree on the sign, and span 0.02 eV, or 12% of r²SCAN+rVV10's value. RPBE, without dispersion, has the opposite sign to r²SCAN+rVV10.", "zero_point_term_to_add_eV": {"r²SCAN+rVV10": -0.02}}], "rate_constants": {"about": "log₁₀ of rates in s⁻¹ over one saddle at one site, by harmonic transition-state theory. Each takes its method's energies, and r²SCAN+rVV10's quantum vibrations of the atoms that the zero-point terms cover, with those under 50 cm⁻¹ raised to that. The spread is that of the methods with dispersion. It isn't the whole error, since tunnelling, other paths, anharmonic motion and the other atoms' entropy are left out. None is given where a barrier is too low for the theory, or from a molecule that the method binds by under 3kT. They haven't been checked against measurements, and aren't rates of growth or etching.", "tables": [{"of": "From the adsorbed complex over saddle 1. The molecule can desorb instead, so this doesn't rank gases by how readily they react. In CCSD(T) on a cluster and ωB97M-V on a cluster another saddle or minimum gives a larger rise, so there the step is probably slower.", "rates": [{"celsius": 100, "log10_per_second": {"r²SCAN+rVV10": 10.9, "CCSD(T) on a cluster": 10.6, "HSE06-D3(BJ)": 10.4, "rev-vdW-DF2": 10.3, "RPBE": 9.6, "ωB97M-V on a cluster": 11.2}, "spread_in_decades": 0.9}, {"celsius": 200, "log10_per_second": {"r²SCAN+rVV10": 11.2, "CCSD(T) on a cluster": 11.0, "HSE06-D3(BJ)": 10.8, "rev-vdW-DF2": 10.7, "RPBE": 10.2, "ωB97M-V on a cluster": 11.4}, "spread_in_decades": 0.7}, {"celsius": 300, "log10_per_second": {"r²SCAN+rVV10": 11.4, "CCSD(T) on a cluster": 11.2, "HSE06-D3(BJ)": 11.1, "rev-vdW-DF2": 11.0, "RPBE": 10.5, "ωB97M-V on a cluster": 11.6}, "spread_in_decades": 0.6}, {"celsius": 400, "log10_per_second": {"r²SCAN+rVV10": 11.5, "CCSD(T) on a cluster": 11.4, "HSE06-D3(BJ)": 11.3, "rev-vdW-DF2": 11.2, "RPBE": 10.8, "ωB97M-V on a cluster": null}}]}, {"of": "Backwards from the path's end over saddle 1. The molecule can desorb instead, so this doesn't rank gases by how readily they react.", "rates": [{"celsius": 100, "log10_per_second": {"r²SCAN+rVV10": -10.2, "CCSD(T) on a cluster": -11.4, "HSE06-D3(BJ)": -11.4, "rev-vdW-DF2": -12.2, "RPBE": null, "ωB97M-V on a cluster": -10.7}, "spread_in_decades": 2.0}, {"celsius": 200, "log10_per_second": {"r²SCAN+rVV10": -5.8, "CCSD(T) on a cluster": -6.7, "HSE06-D3(BJ)": -6.7, "rev-vdW-DF2": -7.3, "RPBE": null, "ωB97M-V on a cluster": -6.2}, "spread_in_decades": 1.5}, {"celsius": 300, "log10_per_second": {"r²SCAN+rVV10": -2.9, "CCSD(T) on a cluster": -3.6, "HSE06-D3(BJ)": -3.6, "rev-vdW-DF2": null, "RPBE": null, "ωB97M-V on a cluster": null}}]}]}, "notes": ["Where two minima follow each other on the path, the saddle between them wasn't located. They can differ in conformation or in bonding.", "A separate search over sites and conformers found no product of this equation alone that lies more than 0.05 eV below this path's.", "HSE06-D3(BJ)'s exact exchange is on VASP's coarser grid (PRECFOCK = Fast). "], "states": {"about": "All of these are r²SCAN+rVV10's, unless a key names another method. An atom's number is its place in the cell, and a bonded neighbour is any atom within about 1.3 times the sum of the covalent radii, which at a saddle can be a mere contact. Energies count from the surface before the step, with any arriving gas far away. An imaginary wavenumber is from DFT's curvature along a direction that the optimiser's model gave, so its size is roughly a lower limit. Stiff vibrations are the harmonic ones above 1300 cm⁻¹, of the atoms around the reacting bonds alone. An atom's moment is that within its Voronoi cell. A slab's gap and edges are those of the whole thin slab at its k-points, surface states and underside included, so they aren't the material's own. Where a molecule has no bound empty level, its LUMO is a state of its box. The dipole is the whole cell's, and is positive where its positive end is on top. Bader's charges are from VASP's smooth valence density, in basins that critic2 found, and in tests lay up to 0.23 e from those of our DFT code (about 6% of Si's, and 10% of H's). ", "in_order": [{"state": "the surface before the step", "is": "a minimum", "lengths_Å": {"In112–C113": 2.14}, "bonded_neighbours_Å": {"In112": "O98 2.12, O104 2.44, C113 2.14, C117 2.14", "C113": "H116 1.09, H115 1.09, H114 1.09, In112 2.14"}, "bader_charges_e": {"In112": 1.4, "C113": -0.23}, "gap_eV": {"r²SCAN+rVV10": 5.19, "HSE06-D3(BJ)": 5.89}, "band_edges_from_the_vacuum_eV": {"r²SCAN+rVV10": {"highest_filled": -6.59, "lowest_empty": -1.4}, "HSE06-D3(BJ)": {"highest_filled": -7.14, "lowest_empty": -1.25}}, "dipole_e_Å": 0.17}, {"state": "the arriving gas", "is": "an atom of H", "bonded_neighbours_Å": {"H121": "none"}, "bader_charges_e": {"H121": 0.0}, "moments_muB": {"molecule": 1.0, "H121": 1.0}}, {"state": "the adsorbed complex", "is": "a minimum off the path, the lowest that was found with the gas whole and none of the step's bonds parted, which may lie at another site", "energy_eV": -0.44, "lengths_Å": {"H121–In112": 1.71, "H121–O98": 3.0}, "bonded_neighbours_Å": {"O98": "Si74 1.60, In112 2.08", "In112": "H121 1.71, O98 2.08, C117 2.14, C113 2.57", "H121": "In112 1.71"}, "bader_charges_e": {"O98": -1.5, "In112": 1.28, "H121": -0.3}, "moments_muB": {"cell": 1.0, "C113": 0.63}, "gap_eV": {"r²SCAN+rVV10": 2.45, "HSE06-D3(BJ)": 3.18}, "dipole_e_Å": 0.34, "other_bonds_since_the_reactants": "In112–H121 formed, and O104–In112 parted"}, {"state": "the path's start", "is": "a minimum", "energy_eV": -0.37, "lengths_Å": {"H121–C113": 3.07, "In112–C113": 2.62}, "other_bonds_since_the_reactants": "In112–H121 formed, and O104–In112 parted"}, {"state": "saddle 1", "is": "a saddle", "energy_eV": -0.32, "lengths_Å": {"H121–C113": 2.75, "In112–C113": 2.81}, "angles_deg": {"In112–C113–H121": 36}, "bonded_neighbours_Å": {"In112": "H121 1.72, O98 2.09, C117 2.13", "C113": "H116 1.08, H115 1.08, H114 1.08", "H121": "In112 1.72"}, "bader_charges_e": {"In112": 1.34, "C113": -0.18, "H121": -0.3}, "moments_muB": {"cell": 1.0, "C113": 0.64, "H121": 0.11}, "gap_eV": {"r²SCAN+rVV10": 2.73, "HSE06-D3(BJ)": 3.4}, "dipole_e_Å": 0.29, "other_bonds_since_the_reactants": "In112–H121 formed"}, {"state": "intermediate 1", "is": "a minimum", "energy_eV": -0.55, "lengths_Å": {"H121–C113": 3.0, "In112–C113": 4.17}, "bonded_neighbours_Å": {"In112": "H121 1.72, O98 2.06, O104 2.40, C117 2.13", "C113": "H116 1.08, H115 1.08, H114 1.08", "H121": "In112 1.72"}, "bader_charges_e": {"In112": 1.4, "C113": -0.12, "H121": -0.34}, "moments_muB": {"cell": 1.0, "C113": 0.71}, "gap_eV": {"r²SCAN+rVV10": 3.49, "HSE06-D3(BJ)": 4.2}, "dipole_e_Å": 0.21, "other_bonds_since_the_reactants": "In112–H121 formed"}, {"state": "intermediate 2", "is": "a minimum", "energy_eV": -0.54, "lengths_Å": {"H121–C113": 2.83, "In112–C113": 4.17}, "other_bonds_since_the_reactants": "In112–H121 formed"}, {"state": "saddle 2", "is": "a saddle", "energy_eV": -0.46, "lengths_Å": {"H121–C113": 1.94, "In112–C113": 3.61}, "angles_deg": {"In112–C113–H121": 13}, "imaginary_wavenumber_per_cm": 377, "bonded_neighbours_Å": {"In112": "H121 1.78, O98 2.07, O104 2.40, C117 2.15", "C113": "H115 1.08, H116 1.08, H114 1.08", "H121": "In112 1.78"}, "bader_charges_e": {"In112": 1.32, "C113": -0.14, "H121": -0.25}, "moments_muB": {"cell": 1.0, "C113": 0.57}, "gap_eV": {"r²SCAN+rVV10": 2.43, "HSE06-D3(BJ)": 3.03}, "dipole_e_Å": 0.23, "other_bonds_since_the_reactants": "In112–H121 formed"}, {"state": "the path's end", "is": "a minimum", "energy_eV": -2.05, "lengths_Å": {"H121–C113": 1.09, "In112–C113": 4.31}, "bonded_neighbours_Å": {"In112": "O98 2.12, O104 2.50, C117 2.21", "C113": "H114 1.09, H115 1.09, H116 1.09, H121 1.09", "H121": "C113 1.09"}, "bader_charges_e": {"In112": 1.02, "C113": 0.03, "H121": 0.01}, "moments_muB": {"cell": 1.0, "In112": 0.53, "C117": 0.23}, "gap_eV": {"r²SCAN+rVV10": 1.68, "HSE06-D3(BJ)": 2.13}, "dipole_e_Å": 0.12}, {"state": "the surface after the step", "is": "a minimum", "stiff_vibrations_per_cm": [1416, 1428, 3043, 3157, 3167, 3635], "bonded_neighbours_Å": {"In112": "O98 2.12, O104 2.50, C117 2.21"}, "bader_charges_e": {"In112": 1.02}, "moments_muB": {"cell": 1.0, "In112": 0.58, "C117": 0.23}, "gap_eV": {"r²SCAN+rVV10": 1.69, "HSE06-D3(BJ)": 2.14}, "band_edges_from_the_vacuum_eV": {"r²SCAN+rVV10": {"highest_filled": -5.13, "lowest_empty": -3.44}, "HSE06-D3(BJ)": {"highest_filled": -5.4, "lowest_empty": -3.26}}, "dipole_e_Å": 0.12}, {"state": "the leaving gas", "is": "a molecule of CH₄", "lengths_Å": {"H121–C113": 1.09}, "bonded_neighbours_Å": {"C113": "H115 1.09, H114 1.09, H116 1.09, H121 1.09", "H121": "C113 1.09"}, "bader_charges_e": {"C113": 0.0, "H121": -0.01}, "homo_lumo_gap_eV": {"r²SCAN+rVV10": 9.67, "HSE06-D3(BJ)": 10.15}}]}, "structures": {"about": "Positions in Å of the reacting groups and the atoms that hold them, with the vacuum along +z. The slab is periodic in its plane, so two bonded atoms may be printed a cell apart. The minima and saddles are r²SCAN+rVV10's.", "the path's start": "O98 1.22 11.55 13.77; O104 4.85 11.48 14.18; In112 1.59 11.17 15.78; C113 3.23 13.16 16.22; H114 3.09 13.55 15.22; H115 4.10 12.55 16.42; H116 2.71 13.64 17.04; C117 2.84 9.46 16.04; H121 0.37 12.09 16.55", "saddle 1": "O98 1.32 11.56 13.78; O104 4.72 11.46 14.14; In112 2.27 11.42 15.63; C113 3.85 13.73 15.88; H114 3.67 14.00 14.85; H115 4.74 13.17 16.13; H116 3.34 14.30 16.65; C117 3.05 9.47 16.02; H121 1.40 12.64 16.48", "saddle 2": "O98 1.34 11.35 13.84; O104 4.75 11.42 14.11; In112 2.71 11.55 15.37; C113 4.01 14.92 15.50; H114 4.26 14.92 14.44; H115 4.76 14.59 16.20; H116 3.25 15.61 15.84; C117 2.95 9.62 16.27; H121 2.96 13.30 15.59", "the path's end": "O98 1.31 11.55 13.77; O104 4.71 11.41 14.12; In112 2.59 11.36 15.44; C113 4.86 15.01 15.32; H114 4.53 15.06 14.28; H115 5.95 15.00 15.36; H116 4.48 15.89 15.85; C117 2.67 9.21 15.95; H121 4.47 14.11 15.79"}, "notes_on_the_results": {"doubts": ["Off the path, the search met a minimum at -0.62 eV in r²SCAN+rVV10, in which bonds have already changed (In112–C113 parted). So there may be an easier way, and no value counts from it.", "In the adsorbed complex the surface's own atoms have moments of 1.0 μB in all, where they had almost none. So an electron has already passed, or a bond has opened, and any value that counts from that state isn't from the unreacted gas."]}, "run_times": ["search for the lowest product with the learned potential PET-MAD and D3(BJ), 2 runs (121 to 125 atoms): 369 to 471 s each on 16 vCPUs (AMD EPYC, Intel Xeon).", "first guesses at the step's saddles with the learned potential PET-MAD and D3(BJ) (125 atoms): 348 s on 16 vCPUs (Intel Xeon).", "relaxations with a learned potential, and not DFT (120 atoms): 27 s on one shared H100.", "checks of the proposed structures with the learned potential PET-MAD and D3(BJ) (125 atoms): 53 s on 8 vCPUs (AMD EPYC).", "search for the step's paths with the learned potential PET-MAD and D3(BJ) (121 atoms): 4,807 s on 16 vCPUs (AMD EPYC).", "single points of a molecule or a capped cluster in HSE06-D3(BJ), ωB97M-V, r²SCAN+rVV10, in a triple-zeta basis, in PySCF, 9 runs (1 to 18 atoms): 4 to 270 s each on 8 vCPUs (AMD EPYC, Intel Xeon).", "CCSD(T) of a molecule or a capped cluster in a triple-zeta basis, with MP2 in a quadruple-zeta one, in PySCF, 7 runs (13 to 18 atoms): 283 to 2,182 s each on 16 vCPUs (AMD EPYC, Intel Xeon).", "CCSD(T) of a molecule or a capped cluster in a triple-zeta basis, with MP2 in a quadruple-zeta one, in PySCF, 2 runs (1 to 5 atoms): 3 to 8 s each on 8 vCPUs (AMD EPYC, Intel Xeon)."]}